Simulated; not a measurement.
{"property": "formation energy and charge levels of a defect in a 2D semiconductor or insulator", "host": "monolayer HfS₂ (1T)", "formula": "HfS2", "defect": "an adatom of Mg", "symbol": "Mg_ad", "series": ["Adatoms on monolayer HfS₂, with what is put in changing", "Monolayers with Mg as an adatom, with the host changing"], "method": "Plane-wave PAW DFT in our DFT code, on a free-standing monolayer that repeats only in its plane, with no symmetry and no vibrations. r²SCAN+rVV10 made 79 rough relaxations in a cell of 36 sites at one k-point, from different sites, remade bonds, random moves and net spins, and from the lowest neutral shapes among 120 relaxations in a learned potential. The search had no starts from the learned potential PET-MAD. In 3,051 other cases its starts gave a neutral form over 0.1 eV (4% of a typical gap) below the other first starts' in 1.0%, and such a form of another defect in 2.4%. That test covered only neutral states. r²SCAN+rVV10 relaxed the lowest few at each charge in the main cell of 108 sites at Γ, and HSE06, which has no dispersion here, relaxed the lowest few of those, and each charge's shape at the next. r²SCAN+rVV10 also tried HSE06's lowest. rev-vdW-DF2 relaxed only r²SCAN+rVV10's lowest, or failing that HSE06's. Each of these three functionals has its own lattice, which is held. Forces were brought under 0.025 eV/Å. The charges from −2 to +2 were tried. The screened hybrid is a single point on HSE06's structure. It is r²SCAN with a share of exact exchange that follows the sheet's calculated screening, from 10% at short range to 100% at long range. Spin–orbit coupling is only in the values that name it, which are single points with any moment along the normal. Each listed charge's lowest state in the main cell was tested by our DFT code's search for lower electronic states. A charged cell is corrected to a lone defect by our own form of the dielectric-slab correction (after Komsa and others, Phys. Rev. X 4, 031044), with r²SCAN+rVV10's static polarisabilities and the far atoms' potentials.", "lab_check_and_known_error": "This kind missed its lab check for levels, sites and ionisation energies, and passed it for the type of doping. The levels were measured by tunnelling in Mo and W dichalcogenides on substrates, while these sheets are free, and are themselves uncertain by 0.1 to 0.35 eV. With spin–orbit shifts added, HSE06's one-electron levels missed 21 measured depths by 0.30 eV on average (14% of the gap, against a mark of 10%), mostly by being shallower, and ordered 87% of clearly different pairs rightly. Its charge transition levels missed 12 by 0.29 eV (15%), the screened hybrid's by 0.27 (14%), and both ordered only 55% rightly. HSE06 had the measured type of doping in 24 of 26 cases, and the site, shape or spin in 10 of 14, some of them measured on thicker crystals, and two hosts' ionisation energies missed by 3% on average. Before doubtful measurements were set aside those were 25 of 29, 10 of 15 and, for three hosts, 6%. No formation energy was checked against a measurement. In r²SCAN+rVV10, and mostly in Mo and W dichalcogenides, a cell about twice as large moved formation energies and levels by 0.02 eV on average (under 1% of the mean energy or gap), though a shallow carrier's can move by 0.2. In that functional VASP repeated 49 formation energies to 0.02 eV on average (0.7% of their mean size), and 99 levels to under 0.01 eV (0.3% of the gap). In 59 cases from across this kind, a search with three times the starts found an HSE06 state that was over 0.1 eV lower (4% of a typical gap) at 10 of 195 charges, by up to 0.85 eV, though at none in a Mo or W dichalcogenide.", "definitions": "A defect counts as named while its guests stay near their sites and no other atom leaves its own by most of a bond. Other defects of the same atoms, such as swaps, weren't searched in full. Charge transition levels are thermodynamic, between the lowest shapes and spins found at each charge, and include the weakly screened energy of charging a sheet in vacuum. Of the band gaps, only the screened hybrid's and G₀W₀'s have that energy too, so a level just beyond another method's edge (a negative depth) can be inside a free sheet's gap. The screened hybrid's depths can be a few tenths of an eV too large, as its gap is mostly wider than G₀W₀'s and lacks spin–orbit coupling. A substrate or a dielectric would narrow the gap, and make donors and acceptors shallower. A carrier spreads over the cell if its mean weight on the outer half of the atoms is over 60% of that on all. A charge that is only such a carrier isn't counted, and a method that doesn't hold a charge has no value for its levels. A defect that is positive at mid-gap acts as a donor, and one that is negative as an acceptor, while a neutral one may still be a deep trap. There two charges are given where a level lies within 0.1 eV, and a neutral defect's spread carrier counts as given up. The screening length is 2π times the in-plane polarisability. One-electron levels are Kohn–Sham eigenvalues above that method's valence band, aligned by the far atoms with no charge correction. They're among the ten bands on either side of the last filled one, less those that spread over the cell. Without spin or spin–orbit coupling each holds two electrons. HSE06's solid reservoirs have r²SCAN+rVV10's cells, which are scaled to its own minimum unless they hold layers, chains or molecules. In a limit that is rich in one of the host's elements, the monolayer sets the other's, and no further compound is considered. A method in which the monolayer is unstable against its elements has no such limits. Heights count from the bent sheet, and nearest atoms are in Å from the defect's middle, with z along the normal. Moments are Hirshfeld's. A small v is a vacancy.", "notes": ["Mg_ad(0) has a spin that may depend on the cell and its k-point, since carriers spread over the cell.", "At the charge -1, HSE06 didn't hold a further electron at the defect.", "At the charge -2, r²SCAN+rVV10 didn't hold a further electron at the defect."], "host_values": {"lattice_constants_Å": {"HSE06": [3.649], "r²SCAN+rVV10": [3.633], "rev-vdW-DF2": [3.629]}, "bonds_in_HSE06_Å": {"Hf–S": [2.55]}, "band_gap_eV": {"HSE06": 2.18, "screened hybrid": 3.05, "r²SCAN+rVV10": 1.63, "rev-vdW-DF2": 1.22, "r²SCAN+rVV10 with spin–orbit coupling": 1.56, "G₀W₀ from r²SCAN, on HSE06's structure": 3.04}, "valence_band_from_the_vacuum_eV": {"HSE06": -7.06, "screened hybrid": -7.5, "r²SCAN+rVV10": -6.71, "rev-vdW-DF2": -6.52, "r²SCAN+rVV10 with spin–orbit coupling": -6.64}, "static_screening_length_in_r²SCAN+rVV10_Å": 101.8, "carriers_trapped_by_the_perfect_sheet": {"about": "In the same cells and methods, the sheet with no defect was searched for a pair of holes or of electrons that traps itself, from joined atoms and broken bonds, and in HSE06 for a single carrier, from a few distortions. A positive depth means that they are lower trapped than in the band, and a negative one that the state is metastable. No barrier to trapping was calculated, and none of this was checked against a measurement.", "states": [{"carriers": "two holes", "structure_in_HSE06": "Of the host's atoms, these have drawn together: S–S from 3.65 to 2.09 Å. Of the host's atoms, these have drawn apart: Hf–S from 2.55 to 3.66 Å (×2). The sheet bends by 0.2 Å across the cell.", "transition": "(+2/0)", "above_the_valence_band_eV": {"HSE06": -0.27, "screened hybrid": 0.06, "r²SCAN+rVV10": -0.7}}]}, "formation_energy_eV_per_formula_unit": {"HSE06": -5.32, "r²SCAN+rVV10": -5.21, "rev-vdW-DF2": -4.72}}, "formation_energy_when_neutral_eV": {"caution": "Some of these results are doubtful; see the notes after them.", "from hcp Mg": {"HSE06": 0.61, "r²SCAN+rVV10": 0.26, "rev-vdW-DF2": -0.01}, "notes_on_the_results": {"caution": ["A carrier spreads over the cell, so this value depends on the cell's size. In r²SCAN+rVV10 it moves by +0.13 eV from Γ to the zone's boundary."]}}, "energy_released_as_the_free_neutral_atom_joins_the_sheet_eV": {"HSE06": 0.91, "r²SCAN+rVV10": 1.55, "rev-vdW-DF2": 1.38}, "charge_with_the_Fermi_level_at_mid_gap": {"HSE06": "+2", "screened hybrid": "+2", "r²SCAN+rVV10": "+2", "rev-vdW-DF2": "+2 or +1"}, "charges_stable_within_the_gap": {"HSE06": [2, 1, 0], "screened hybrid": [2, 1, 0]}, "charge_transition_levels": [{"transition": "(+2/+1)", "caution": "Some of these results are doubtful; see the notes after them.", "from_the_vacuum_eV": {"HSE06": -5.53, "screened hybrid": -5.51, "r²SCAN+rVV10": -5.7, "rev-vdW-DF2": -5.9, "r²SCAN+rVV10 with spin–orbit coupling": -5.69}, "above_the_valence_band_eV": {"HSE06": 1.52, "screened hybrid": 1.99, "r²SCAN+rVV10": 1.01, "rev-vdW-DF2": 0.62, "r²SCAN+rVV10 with spin–orbit coupling": 0.95}, "below_the_conduction_band_eV": {"HSE06": 0.66, "screened hybrid": 1.07, "r²SCAN+rVV10": 0.61, "rev-vdW-DF2": 0.6, "r²SCAN+rVV10 with spin–orbit coupling": 0.61}, "notes_on_the_results": {"caution": ["A carrier spreads over the cell, so this is a shallow, band-like level whose depth is mostly set by the cell's size, above all in the screened hybrid. In r²SCAN+rVV10 it moves by +0.04 eV from Γ to the zone's boundary."]}}, {"transition": "(+1/0)", "caution": "Some of these results are doubtful; see the notes after them.", "from_the_vacuum_eV": {"HSE06": -5.18, "screened hybrid": -5.17, "r²SCAN+rVV10": -5.34, "rev-vdW-DF2": -5.54, "r²SCAN+rVV10 with spin–orbit coupling": -5.33}, "above_the_valence_band_eV": {"HSE06": 1.87, "screened hybrid": 2.33, "r²SCAN+rVV10": 1.37, "rev-vdW-DF2": 0.98, "r²SCAN+rVV10 with spin–orbit coupling": 1.31}, "below_the_conduction_band_eV": {"HSE06": 0.31, "screened hybrid": 0.73, "r²SCAN+rVV10": 0.26, "rev-vdW-DF2": 0.24, "r²SCAN+rVV10 with spin–orbit coupling": 0.25}, "notes_on_the_results": {"caution": ["A carrier spreads over the cell, so this is a shallow, band-like level whose depth is mostly set by the cell's size, above all in the screened hybrid. In r²SCAN+rVV10 it moves by +0.06 eV from Γ to the zone's boundary."]}}], "agreement_of_the_methods": "HSE06, r²SCAN+rVV10 and rev-vdW-DF2 disagree on the sign of the formation energy from the elements, and span 0.62 eV, or 102% of the largest. HSE06, screened hybrid, r²SCAN+rVV10 and rev-vdW-DF2 agree on its charge at mid-gap, though a level lies close to there. From the vacuum, the 4 functionals' (+2/+1) levels span 0.39 eV, or 18% of HSE06's gap. From the vacuum, the 4 functionals' (+1/0) levels span 0.37 eV, or 17% of HSE06's gap.", "states": [{"charge": 2, "method": "HSE06", "net_spin_μB": 0, "structure": "One Mg lies 1.19 Å beyond the sheet's outer plane of atoms, in line with a site of S on the sheet's far side along the normal, with 3 S at 2.37 Å and 3 Hf at 3.52 Å. The sheet bends by 0.1 Å across the cell.", "Bader_charges_e": ["Mg +1.69"], "one_electron_levels_in_the_gap_eV": {"HSE06": [], "r²SCAN+rVV10 with spin–orbit coupling": []}, "charge_correction_eV": 2.21, "nearest_atoms": ["Mg 0.00 0.00 2.51", "S 1.79 1.04 1.35", "S 0.00 -2.07 1.35", "S -1.79 1.04 1.35", "Hf 0.00 2.18 -0.25", "Hf 1.89 -1.09 -0.25", "Hf -1.89 -1.09 -0.25"], "next_states_found": [{"higher_by_eV": {"HSE06": 0.16}, "net_spin_μB": 0, "structure": "One Mg lies 1.29 Å beyond the sheet's outer plane of atoms, in line with a site of Hf along the normal, with 3 S at 2.40 Å and 1 Hf at 3.10 Å. The sheet bends by 0.2 Å across the cell."}]}, {"charge": 1, "method": "HSE06", "net_spin_μB": 1, "structure": "One Mg lies 1.15 Å beyond the sheet's outer plane of atoms, in line with a site of S on the sheet's far side along the normal, with 3 S at 2.36 Å and 3 Hf at 3.48 Å.", "largest_moments_μB": ["Hf 0.05"], "Bader_charges_e": ["Mg +1.67"], "electrons_spread_over_the_cell": 1, "one_electron_levels_in_the_gap_eV": {"HSE06": [], "r²SCAN+rVV10 with spin–orbit coupling": []}, "charge_correction_eV": 0.65, "nearest_atoms": ["Mg 0.00 0.00 2.48", "S -1.80 1.04 1.36", "S 1.81 1.04 1.37", "S 0.01 -2.08 1.37", "Hf 0.01 2.17 -0.24", "Hf -1.88 -1.09 -0.23", "Hf 1.89 -1.09 -0.23"], "next_states_found": [{"higher_by_eV": {"HSE06": 0.17}, "net_spin_μB": 1, "structure": "One Mg lies 1.26 Å beyond the sheet's outer plane of atoms, in line with a site of Hf along the normal, with 3 S at 2.39 Å and 1 Hf at 3.06 Å. The sheet bends by 0.2 Å across the cell."}]}, {"charge": 0, "method": "HSE06", "net_spin_μB": 2, "structure": "One Mg lies 1.12 Å beyond the sheet's outer plane of atoms, in line with a site of S on the sheet's far side along the normal, with 3 S at 2.35 Å and 3 Hf at 3.44 Å.", "largest_moments_μB": ["Hf 0.10", "Hf 0.10", "Hf 0.10", "Hf 0.07", "Hf 0.07", "Hf 0.07", "Hf 0.06"], "Bader_charges_e": ["Mg +1.65"], "electrons_spread_over_the_cell": 1, "one_electron_levels_in_the_gap_eV": {"HSE06": ["1.95: up, filled, 55% on Hf, 41% on S"], "r²SCAN+rVV10 with spin–orbit coupling": []}, "nearest_atoms": ["Mg 0.00 0.00 2.46", "S -1.81 1.05 1.38", "S 1.82 1.04 1.39", "S 0.01 -2.09 1.39", "Hf -1.87 -1.09 -0.20", "Hf 0.01 2.16 -0.21", "Hf 1.89 -1.09 -0.21"]}], "lowest_neutral_shapes_of_the_search": [{"method": "r²SCAN+rVV10, roughly, in the small cell", "above_the_lowest_eV": 0.0, "net_spin_μB": 2, "structure": "One Mg lies 1.37 Å beyond the sheet's outer plane of atoms, in line with a site of S on the sheet's far side along the normal, with 3 S at 2.45 Å and 3 Hf at 3.58 (×2) and 3.61 Å."}, {"method": "r²SCAN+rVV10, roughly, in the small cell", "above_the_lowest_eV": 0.2, "net_spin_μB": 0, "structure": "One Mg lies 1.34 Å beyond the sheet's outer plane of atoms, in line with a site of Hf along the normal, with 3 S at 2.42 Å and 1 Hf at 3.09 Å."}], "run_times": ["r²SCAN+rVV10 single point in our DFT code (36 atoms): 14 s on 4 vCPUs (AMD EPYC).", "r²SCAN+rVV10 rough relaxations of the search, up to eight in turn, in our DFT code, 16 runs (37 atoms): 62 to 1,471 s each on 4 vCPUs (AMD EPYC 9755).", "relaxations with a learned potential, and not DFT (37 atoms): 3 s on one shared H100.", "r²SCAN+rVV10 single point in our DFT code, 5 runs (108 to 109 atoms): 43 to 198 s each on 16 vCPUs (AMD EPYC, AMD EPYC 9755).", "r²SCAN+rVV10 relaxation in our DFT code, 11 runs (109 atoms): 137 to 679 s each on 16 vCPUs (AMD EPYC 9755, Intel Xeon 6975P-C).", "HSE06 single point in our DFT code (108 atoms): 17 s on one H200.", "HSE06 relaxation in our DFT code, 8 runs (109 atoms): 14 to 27 s each on one H100.", "HSE06 search for a lower electronic state in our DFT code, 3 runs (109 atoms): 46 to 53 s each on one H100.", "r²SCAN+rVV10 search for a lower electronic state in our DFT code, 4 runs (109 atoms): 298 to 1,930 s each on 16 vCPUs (AMD EPYC 9755, Intel Xeon 6975P-C).", "screened hybrid single point in our DFT code (108 atoms): 38 s on one H200.", "screened hybrid single point with a search for a lower electronic state in our DFT code, 3 runs (109 atoms): 44 to 160 s each on one H100.", "rev-vdW-DF2 single point in our DFT code (108 atoms): 30 s on 16 vCPUs (AMD EPYC).", "rev-vdW-DF2 relaxation with a search for a lower electronic state in our DFT code, 3 runs (109 atoms): 100 to 391 s each on 16 vCPUs (AMD EPYC 9755, Intel Xeon 6975P-C).", "r²SCAN+rVV10 spin–orbit single point in our DFT code (108 atoms): 22 s on one H100.", "r²SCAN+rVV10 spin–orbit single point with a search for a lower electronic state in our DFT code, 3 runs (109 atoms): 20 to 42 s each on one H100."]}